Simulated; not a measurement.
{"formula": "Cr2O3", "space_group": "R-3c", "property": "effective masses", "method": {"name": "r²SCAN+U without spin–orbit coupling or phonons, as the bare bands' conductivity masses, averaged over each edge's carriers at 300 K", "program": "The DFT code and BoltzTraP2 26.3.1"}, "notes": ["A carrier's mass is the harmonic mean over directions.", "The distance to the next band is the least at one k-point, among the states within 0.1 eV of the edge.", "The moments are held in their order, which a real crystal may have lost at 300 K. Another order, even of nearly the same energy, can halve or double a heavy mass.", "These masses can depend strongly on the U, and with the same U two codes differed by a quarter in one of our tests. Real carriers in such a crystal may hop as small polarons, which are left out.", "Coordinates of k are in the reciprocal axes of the conventional cell.", "The remaining notes are on the crystal's structure and ground state.", "In our tests on oxides, the gap in r²SCAN with a U missed measured ones by 0.5 eV on average, and was about as often too wide as too narrow.", "r²SCAN+U can choose the wrong magnetic order, or give one to a crystal that really has none."], "caution": "Some of these results are doubtful; see the notes after them.", "structure": {"cell": {"a": 4.966, "c": 13.635}, "sites": [["Cr", "12c", 0, 0, 0.1525], ["O", "18e", 0.3057, 0, 0.25]], "relaxed_in": "r²SCAN+U (U = 1 eV on Cr)", "starting_structure": "a measured one from the Crystallography Open Database"}, "values": {"electron_mass_mₑ": 2.9, "electron_masses_by_direction_mₑ": {"in the ab plane": 2.8, "along c": 3.1}, "electron_density_of_states_mass_mₑ": 9.2, "effective_density_of_conduction_states_at_300_K_per_cm3": 7e+20, "conduction_bottom_at": "near k = (0, 0.37, 0.67)", "distance_to_the_next_conduction_band_of_its_spin_eV": 0.11, "hole_mass_mₑ": 5.3, "hole_masses_by_direction_mₑ": {"in the ab plane": 5.4, "along c": 5.2}, "hole_density_of_states_mass_mₑ": 18, "effective_density_of_valence_states_at_300_K_per_cm3": 1.9e+21, "valence_top_at": "near k = (0.2, 0.2, 0)", "distance_to_the_next_valence_band_of_its_spin_eV": 0.0}, "ground_state": {"method": "r²SCAN+U", "program": "dft", "energy_above_hull_meV_per_atom": 0, "magnetic_order": "antiferromagnetic"}, "notes_on_the_results": {"on_the_method": {"known_error": "We have no test on magnets or on bands as narrow as its holes', whose masses depend strongly on the functional and the U, and whose real carriers often hop as small polarons."}}, "run_times": {"this_property": ["r²SCAN+U single point with band energies, 5 runs (10 atoms, 432 k-points, spin-polarised): from 13 s (bands at 72 k-points) to 39 s (bands at 320 k-points) on 16 vCPUs, summing to 1.9 min.", "r²SCAN+U single point with band energies (10 atoms, 432 k-points, bands at 2 k-points, spin-polarised): 47 s on 4 vCPUs (Intel Xeon).", "BoltzTraP2, band interpolation and Boltzmann transport (10 atoms, 20 bands, 462 irreducible k-points): 17 s on 4 vCPUs (Intel Xeon).", "Together these used 34 vCPU-minutes."]}}